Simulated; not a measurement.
{"formula": "DyMnGa", "space_group": "P-62m", "property": "Bader charges", "method": {"name": "r²SCAN, with Bader's analysis of the density", "program": "our DFT code", "known_error": "In our tests on ten compounds of lanthanides with 4f in the core, our DFT code's charge on the lanthanide was 0.03 to 0.08 e higher than VASP's, and no other element's differed by more."}, "notes": ["Sites are numbered by element in the order of the structure's list, and are given only where an element's atoms differ by 0.05 e or more.", "A Bader charge is not an oxidation state: in a salt it's usually smaller, and in an alloy it also counts how the atoms share the space.", "Our own script averages the atoms' charges, and gives any maximum of the density on a bond between two like atoms of a non-metal or metalloid to those atoms.", "Electrons between the atoms, as in an electride, count as an atom's unless the density has a maximum there.", "The remaining notes are on the crystal's structure and ground state.", "Dy is calculated as trivalent, with its 4f electrons held in the core, so their moment and levels are left out. Its PAW file is pslibrary's, regenerated with an added f projector that was set by agreement with VASP.", "r²SCAN can give a metal moments that are too large, or that the real one lacks, and can choose the wrong order.", "r²SCAN's large moments on Mn made several metals' volumes over 5% too large in our tests."], "caution": "The crystal's structure or ground state is in some doubt; see the notes after the results.", "values": {"mean_charges_e": {"Dy": 1.43, "Mn": 0.04, "Ga": -1.47}, "charges_of_unlike_sites_e": {"Ga1": -1.28, "Ga2": -1.56}, "mean_basin_volumes_Å3": {"Dy": 18.0, "Mn": 18.1, "Ga": 25.0}}, "structure": {"cell": {"a": 7.037, "c": 4.272}, "sites": [["Dy", "3f", 0.4234, 0, 0], ["Mn", "3g", 0.7669, 0, 0.5], ["Ga", "1a", 0, 0, 0], ["Ga", "2d", "1/3", "2/3", 0.5]], "relaxed_in": "r²SCAN", "starting_structure": "a calculated one from the Materials Project"}, "ground_state": {"method": "r²SCAN", "program": "our DFT code", "energy_above_hull_meV_per_atom": 0, "magnetic_order_without_4f_moments": "antiferromagnetic", "kind_of_order_is_decided_in_this_method": false}, "notes_on_the_results": {"notes": ["The remaining notes are on the crystal's structure and ground state.", "The magnetic order is undecided, since the lowest states are too close to rank with confidence.", "A non-collinear magnetic order, of which none was calculated, is likely to be lower.", "In its magnetic order, a distortion shifts atoms by up to 0.03 Å, which is averaged out in the structure that is given."]}, "run_times": {"this_property": ["Our DFT code, r²SCAN single point with Bader charges (18 atoms, 288 k-points, spin-polarised): 4.2 min on 16 vCPUs (AMD EPYC)."]}}